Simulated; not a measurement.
{"material": "amorphous Mg₀.₆Sc₀.₄O₀.₈₇N₀.₂₂ on GaN", "family": "amorphous insulators on GaN and silicon carbide", "design": {"channel": "GaN", "host": "Mg", "guest": "Sc", "share": 0.4, "nitrogen": 0.2}, "what": "one cell of amorphous Mg₀.₆Sc₀.₄O₀.₈₇N₀.₂₂", "formula": "Mg35Sc23N13O50", "method": "Quenched from the melt with the learned potential PET-MAD, which also gave the vibrations, and relaxed with its cell in r²SCAN (our DFT code). The gap with vibrations is from one snapshot, so its difference from the gap at rest is noisy. A gap is at Γ. It passes over one filled level for every 20 anions, and up to as many empty ones that are spread over fewer than ten atoms. The optical permittivity is from r²SCAN in VASP.", "check_against_measurements": {"summary": "Barriers for holes were compared with 18 photoemission values from three groups, mostly of simple oxides on GaN. A change of insulator within one group's values was 0.63 eV off, against 1.03 eV for predicting no change, but among the metal oxides alone it was hardly better than predicting no change. Barriers for electrons failed the same check (1.6 eV off, no better than no change), and oxynitrides, the interface's own dipole and the other properties are unchecked.", "properties": {"barrier for holes": {"bar": "missed, with an error in a change of 0.63 eV, where 0.5 was allowed and predicting no change gives 1.03", "least_change_taken_as_resolved": "0.65 eV"}}, "failed": {"barrier for electrons": "an error in a change of 1.63 eV, against a bar of 0.50 and 1.60 for predicting no change"}}, "known_limit": "Against 12 measured cases on GaN and SiC, ten of this method's conduction edges were within about 0.8 eV, as often high as low. MgO's was about 3 eV too low, and that of an oxide of Al and Ti 1.5 eV too high. So a change in the barrier for electrons between insulators was no better than predicting none.", "caveats": ["By our own rule, a cell is partly crystallised if its cations' strongest Bragg peak is over half a perfect crystal's. Glassy ones have 0.15 to 0.4 of it, and some lie between.", "The hybrid's gaps of these glasses can miss those of real films by about 2 eV either way. Silica's is 9.9 eV against a measured 8.9 (Afanas'ev and Stesmans, 2000), and MgO's barriers on GaN are 2.3 eV for holes and 0.1 for electrons, against a measured 1.2 and 2.8 (Supardan and colleagues, 2019)."], "quench_ps": 13.8, "partly_crystallised": false, "density_g_cm3": 3.273, "optical_permittivity_zz": 3.941, "gap_ev": {"r2scan": 2.91, "hse06": 3.625, "dielectric_dependent_pbe0": 4.376, "dielectric_dependent_pbe0_with_vibrations": 4.142}, "cations": {"Mg": {"anions_around": 4.514, "median_bond_angstrom": 2.065}, "Sc": {"anions_around": 5.609, "median_bond_angstrom": 2.137}}, "largest_force_left_ev_angstrom": 0.053, "structure_from_learned_potential": {"lattice_angstrom": [[11.417, 0.0, 0.0], [0.0, 11.417, 0.0], [0.0, 0.0, 11.417]], "sites_fractional": [["O", 0.742, 0.7266, 0.813], ["Sc", 0.9848, 0.4421, 0.0976], ["O", 0.5477, 0.6645, 0.9612], ["O", 0.7579, 0.6888, 0.4096], ["Mg", 0.764, 0.3496, 0.9331], ["O", 0.138, 0.3815, 0.1511], ["Mg", 0.1588, 0.9704, 0.5694], ["O", 0.2509, 0.1964, 0.6914], ["Mg", 0.9548, 0.461, 0.3761], ["N", 0.1021, 0.3784, 0.4135], ["O", 0.9678, 0.8012, 0.895], ["O", 0.5619, 0.5571, 0.4391], ["Mg", 0.4963, 0.2968, 0.9867], ["N", 0.1932, 0.4988, 0.6287], ["Mg", 0.3344, 0.6223, 0.2035], ["O", 0.3231, 0.0157, 0.5419], ["Mg", 0.0064, 0.1676, 0.6821], ["Mg", 0.9023, 0.6637, 0.979], ["Mg", 0.2652, 0.1411, 0.1096], ["Mg", 0.4173, 0.4658, 0.4488], ["Sc", 0.8028, 0.734, 0.2399], ["Sc", 0.9699, 0.1293, 0.0527], ["Sc", 0.7043, 0.4956, 0.3679], ["Mg", 0.8693, 0.0352, 0.5387], ["Sc", 0.1898, 0.0915, 0.8406], ["Mg", 0.5272, 0.4525, 0.7535], ["Sc", 0.0344, 0.786, 0.7004], ["O", 0.1699, 0.9254, 0.376], ["Mg", 0.8408, 0.1043, 0.8237], ["O", 0.3469, 0.6214, 0.4919], ["O", 0.2998, 0.9663, 0.9379], ["Mg", 0.7426, 0.3057, 0.1902], ["O", 0.2938, 0.571, 0.0507], ["N", 0.6745, 0.8576, 0.2477], ["Sc", 0.2659, 0.3994, 0.0145], ["O", 0.1453, 0.935, 0.7471], ["Mg", 0.0487, 0.3041, 0.881], ["Mg", 0.6307, 0.1626, 0.3674], ["N", 0.4409, 0.7756, 0.1888], ["O", 0.4893, 0.3059, 0.6711], ["Sc", 0.5891, 0.7925, 0.0868], ["O", 0.4725, 0.1018, 0.3905], ["Mg", 0.5532, 0.6942, 0.3169], ["Mg", 0.6795, 0.086, 0.0283], ["N", 0.9162, 0.8483, 0.5772], ["O", 0.8184, 0.5183, 0.9519], ["O", 0.9538, 0.1114, 0.2468], ["N", 0.0059, 0.3413, 0.7022], ["O", 0.6261, 0.8102, 0.6132], ["O", 0.2433, 0.6891, 0.8354], ["O", 0.2195, 0.2385, 0.9362], ["Mg", 0.0801, 0.7213, 0.2099], ["Sc", 0.8418, 0.3501, 0.6385], ["O", 0.1642, 0.7938, 0.0777], ["O", 0.2088, 0.6747, 0.3122], ["O", 0.8609, 0.4276, 0.2391], ["N", 0.1717, 0.7625, 0.5687], ["Sc", 0.5072, 0.9324, 0.2876], ["N", 0.4078, 0.4181, 0.8913], ["Sc", 0.4047, 0.1836, 0.5661], ["Sc", 0.1668, 0.3353, 0.5811], ["Mg", 0.5211, 0.677, 0.5509], ["Sc", 0.2942, 0.7834, 0.4258], ["N", 0.0146, 0.1201, 0.8596], ["Sc", 0.1585, 0.5746, 0.4635], ["Sc", 0.6659, 0.5496, 0.0464], ["Mg", 0.7012, 0.8535, 0.4473], ["O", 0.1164, 0.0364, 0.0814], ["O", 0.8408, 0.0114, 0.0356], ["N", 0.7428, 0.0291, 0.4203], ["O", 0.7698, 0.7386, 0.0577], ["O", 0.4448, 0.8808, 0.7589], ["O", 0.6608, 0.5998, 0.2153], ["O", 0.6303, 0.3361, 0.3282], ["Sc", 0.6106, 0.1961, 0.7456], ["O", 0.1947, 0.1711, 0.2846], ["Mg", 0.0429, 0.1973, 0.372], ["Mg", 0.0715, 0.9802, 0.2404], ["Mg", 0.3949, 0.5921, 0.9122], ["Mg", 0.7768, 0.8386, 0.6843], ["O", 0.8248, 0.1725, 0.658], ["N", 0.4779, 0.6179, 0.716], ["O", 0.4798, 0.1652, 0.8706], ["Mg", 0.4651, 0.9975, 0.8886], ["Mg", 0.8752, 0.6404, 0.5316], ["N", 0.4796, 0.8294, 0.4338], ["Mg", 0.155, 0.6403, 0.9841], ["O", 0.827, 0.4633, 0.498], ["O", 0.9179, 0.2971, 0.0146], ["Mg", 0.0844, 0.9023, 0.9734], ["O", 0.9979, 0.6286, 0.4103], ["O", 0.0926, 0.4734, 0.9233], ["O", 0.9575, 0.8413, 0.2666], ["Mg", 0.283, 0.8523, 0.8065], ["Sc", 0.5659, 0.7472, 0.7921], ["O", 0.6889, 0.1366, 0.1934], ["Mg", 0.313, 0.8754, 0.0995], ["O", 0.546, 0.0871, 0.632], ["N", 0.6317, 0.3777, 0.0666], ["Sc", 0.7992, 0.0097, 0.2569], ["O", 0.7627, 0.9631, 0.792], ["O", 0.3753, 0.2829, 0.1213], ["Sc", 0.7981, 0.8711, 0.9298], ["Sc", 0.238, 0.346, 0.2944], ["Mg", 0.5016, 0.3714, 0.2087], ["Sc", 0.486, 0.9335, 0.5891], ["Sc", 0.2947, 0.6332, 0.6683], ["O", 0.9377, 0.6155, 0.7003], ["Mg", 0.0248, 0.8075, 0.4346], ["O", 0.3302, 0.3107, 0.4691], ["Mg", 0.3544, 0.2803, 0.8015], ["Mg", 0.7935, 0.5668, 0.7865], ["O", 0.7143, 0.4093, 0.7565], ["O", 0.039, 0.1041, 0.526], ["O", 0.3552, 0.0092, 0.1999], ["Sc", 0.3012, 0.0592, 0.3598], ["O", 0.7136, 0.1904, 0.8942], ["O", 0.0038, 0.617, 0.1032], ["O", 0.376, 0.4688, 0.2812], ["O", 0.5963, 0.936, 0.9841], ["Mg", 0.0631, 0.5033, 0.7487]]}, "structure_after_r2scan": {"lattice_angstrom": [[11.216, 0.189, 0.045], [0.189, 11.714, 0.454], [0.045, 0.454, 11.09]], "sites_fractional": [["O", 0.7531, 0.7338, 0.8273], ["Sc", 0.9904, 0.4482, 0.0723], ["O", 0.5673, 0.6502, 0.9828], ["O", 0.734, 0.7025, 0.4562], ["Mg", 0.7679, 0.3587, 0.9284], ["O", 0.1447, 0.3893, 0.1406], ["Mg", 0.1337, 0.9693, 0.5699], ["O", 0.2667, 0.2007, 0.6952], ["Mg", 0.9509, 0.4748, 0.354], ["N", 0.1024, 0.3918, 0.4011], ["O", 0.9492, 0.8216, 0.8893], ["O", 0.5579, 0.5297, 0.478], ["Mg", 0.5145, 0.2916, 0.9962], ["N", 0.2199, 0.4945, 0.6097], ["Mg", 0.3198, 0.629, 0.181], ["O", 0.303, 0.0185, 0.5539], ["Mg", 0.0059, 0.1727, 0.6786], ["Mg", 0.8969, 0.6772, 0.9687], ["Mg", 0.2731, 0.1505, 0.1093], ["Mg", 0.3984, 0.4616, 0.4665], ["Sc", 0.7936, 0.7389, 0.2718], ["Sc", 0.9718, 0.1288, 0.0534], ["Sc", 0.6876, 0.476, 0.377], ["Mg", 0.872, 0.0486, 0.5319], ["Sc", 0.2061, 0.0878, 0.833], ["Mg", 0.5434, 0.4378, 0.7305], ["Sc", 0.0471, 0.7775, 0.7053], ["O", 0.1638, 0.9347, 0.3816], ["Mg", 0.8495, 0.0994, 0.8396], ["O", 0.3458, 0.6269, 0.456], ["O", 0.3121, 0.9785, 0.9362], ["Mg", 0.7478, 0.2984, 0.1886], ["O", 0.3096, 0.5646, 0.0268], ["N", 0.6707, 0.8656, 0.252], ["Sc", 0.2716, 0.3954, 0.9955], ["O", 0.1473, 0.9284, 0.7602], ["Mg", 0.0604, 0.297, 0.8755], ["Mg", 0.6191, 0.1563, 0.3597], ["N", 0.4221, 0.7774, 0.2012], ["O", 0.5198, 0.2811, 0.6644], ["Sc", 0.5827, 0.7718, 0.1061], ["O", 0.4676, 0.0958, 0.4107], ["Mg", 0.4957, 0.6587, 0.3435], ["Mg", 0.6564, 0.0877, 0.0158], ["N", 0.9405, 0.8825, 0.5875], ["O", 0.8374, 0.5213, 0.9564], ["O", 0.9434, 0.1241, 0.2444], ["N", 0.0139, 0.3436, 0.6952], ["O", 0.6272, 0.8271, 0.6341], ["O", 0.1969, 0.6837, 0.7975], ["O", 0.2284, 0.2283, 0.9412], ["Mg", 0.0671, 0.7441, 0.171], ["Sc", 0.8422, 0.3534, 0.6416], ["O", 0.1774, 0.7957, 0.0238], ["O", 0.1898, 0.6924, 0.2852], ["O", 0.8473, 0.4424, 0.2194], ["N", 0.1647, 0.7447, 0.5486], ["Sc", 0.4962, 0.9204, 0.2864], ["N", 0.4215, 0.3983, 0.8774], ["Sc", 0.4074, 0.1725, 0.5709], ["Sc", 0.1728, 0.3384, 0.5722], ["Mg", 0.5773, 0.6755, 0.5629], ["Sc", 0.2853, 0.7878, 0.4025], ["N", 0.0246, 0.115, 0.861], ["Sc", 0.1542, 0.5857, 0.445], ["Sc", 0.701, 0.5447, 0.0807], ["Mg", 0.6775, 0.8688, 0.4583], ["O", 0.1151, 0.0179, 0.09], ["O", 0.8362, 0.0188, 0.029], ["N", 0.738, 0.0317, 0.4214], ["O", 0.7779, 0.7318, 0.0833], ["O", 0.4245, 0.8472, 0.7777], ["O", 0.6438, 0.6081, 0.2447], ["O", 0.6306, 0.3261, 0.3307], ["Sc", 0.6339, 0.157, 0.7437], ["O", 0.1931, 0.1812, 0.2791], ["Mg", 0.0406, 0.2154, 0.3607], ["Mg", 0.0583, 0.9907, 0.254], ["Mg", 0.4455, 0.5568, 0.9155], ["Mg", 0.7884, 0.8588, 0.6947], ["O", 0.8221, 0.1782, 0.6577], ["N", 0.4948, 0.6135, 0.7242], ["O", 0.5089, 0.1466, 0.9081], ["Mg", 0.4738, 0.9866, 0.8701], ["Mg", 0.8696, 0.6206, 0.5333], ["N", 0.4718, 0.8264, 0.4481], ["Mg", 0.1601, 0.6307, 0.9649], ["O", 0.8293, 0.4594, 0.4887], ["O", 0.928, 0.2971, 0.0112], ["Mg", 0.0648, 0.9248, 0.9413], ["O", 0.9757, 0.6379, 0.3951], ["O", 0.1053, 0.461, 0.9105], ["O", 0.9472, 0.8542, 0.263], ["Mg", 0.268, 0.8308, 0.853], ["Sc", 0.5703, 0.7421, 0.8048], ["O", 0.6748, 0.1396, 0.1818], ["Mg", 0.2917, 0.8984, 0.1001], ["O", 0.5067, 0.0554, 0.6891], ["N", 0.6363, 0.3901, 0.0684], ["Sc", 0.7896, 0.0102, 0.2525], ["O", 0.7419, 0.9854, 0.7962], ["O", 0.3803, 0.291, 0.1316], ["Sc", 0.7788, 0.8778, 0.9461], ["Sc", 0.2472, 0.3512, 0.2849], ["Mg", 0.5025, 0.382, 0.2076], ["Sc", 0.4561, 0.9183, 0.6054], ["Sc", 0.3019, 0.6377, 0.6525], ["O", 0.9427, 0.6174, 0.6954], ["Mg", 0.0172, 0.8091, 0.4358], ["O", 0.3314, 0.3039, 0.4638], ["Mg", 0.384, 0.2572, 0.8073], ["Mg", 0.7978, 0.5767, 0.7902], ["O", 0.7292, 0.4318, 0.7537], ["O", 0.0383, 0.1222, 0.5194], ["O", 0.3527, 0.0145, 0.2057], ["Sc", 0.2944, 0.0642, 0.3689], ["O", 0.7258, 0.2055, 0.8902], ["O", 0.0208, 0.6193, 0.0794], ["O", 0.3814, 0.4828, 0.281], ["O", 0.5969, 0.9117, 0.9859], ["Mg", 0.0787, 0.5043, 0.7349]]}, "run_times": ["r²SCAN and HSE06 on the channel's crystal in our DFT code (4 atoms): 11 s on 16 vCPUs (Intel Xeon).", "melt, quench and vibrations of the glass with PET-MAD, 6 runs (121 atoms): 1,007 to 1,091 s each on 4 vCPUs (Intel Xeon).", "r²SCAN relaxation of the glass in our DFT code, 6 runs (121 atoms): 103 to 724 s each on 16 vCPUs (AMD EPYC, Intel Xeon).", "levels of the glass in our DFT code, once with HSE06 and twice with dielectric-dependent PBE0, 6 runs (121 atoms): 276 to 808 s each on 16 vCPUs (AMD EPYC, Intel Xeon).", "melt and quench of the insulator on the channel with PET-MAD, 10 runs (306 atoms): 1,186 to 3,599 s each on 16 vCPUs (AMD EPYC).", "r²SCAN relaxation of the stack in our DFT code, 10 runs (396 atoms): 345 to 621 s each on 16 vCPUs (AMD EPYC, Intel Xeon)."]}